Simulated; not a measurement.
{"formula": "SrCa2V2O8", "space_group": "R-3", "property": "relaxed structure and formation energy", "method": {"name": "r²SCAN", "program": "dft", "known_error": "On oxides and halides in our tests, it missed measured formation enthalpies by 0.07 eV per atom and volumes by 1% on average. Its competing phases and elements may have used one too. Put on one zero, their energies agreed within 0.13 meV per atom in nine of ten, but about one magnetic run in fifty ended in another state."}, "notes": ["A learned potential took the relaxation's first steps, and DFT finished it. No distortion of lower symmetry was looked for, except any that an order of spins or orbitals brings, so the crystal may be unstable against one.", "The hull is built from a list of measured and predicted phases of these elements, in the same method. Most of those were relaxed by a learned potential and then loosely by DFT, which in a few left the potential's cell as it was.", "In our tests the cohesive energies of 22 transition metals missed by 0.4 eV per atom on average, and a compound carries its elements' errors in proportion.", "A label such as O1 counts that element's sites, in the structure's order.", "The formation energy is relative to fcc Sr (ferromagnetic in r²SCAN, unlike the real metal; the moments lower that metal by about 8 meV per Sr atom), fcc Ca, bcc V and O₂ molecules.", "In our tests on thirteen oxides of pentavalent V, the gap in r²SCAN was from 13% narrower than the measured one to 30% wider, and more often wider."], "values": {"formation_energy_eV_per_atom": -3.116, "energy_above_hull_meV_per_atom": 0, "cohesive_energy_eV_per_atom": 6.04, "band_gap_eV": 4.09, "gap_is_direct": false, "least_direct_gap_eV": 4.15, "density_g_per_cm3": 3.89, "volume_Å3_per_atom": 13.05, "magnetic_order": "none", "dimensions_of_bonding": 3, "is_polar": false, "nearest_neighbours_Å": {"V–O": 1.68, "Ca–O": 2.37, "Sr–O": 2.6}, "neighbours": {"Sr": "12 O (6 at 2.60 and 6 at 3.19 Å)", "Ca": "7 O (1 at 2.37, 3 at 2.42 and 3 at 2.47 Å) [3 more O at 3.23 Å]", "V": "4 O (1 at 1.68 and 3 at 1.72 Å) [VO₄ tetrahedron]", "O1": "1 V at 1.68 Å, 1 Ca at 2.37 Å and 3 Sr at 3.19 Å", "O2": "1 V at 1.72 Å, 2 Ca at 2.42 and 2.47 Å and 1 Sr at 2.60 Å"}, "shortest_distances_of_other_pairs_Å": {"Ca–V": 3.39, "Ca–Ca": 3.42, "Sr–V": 3.5, "V–V": 3.54, "Sr–Ca": 3.84}, "lowest_mixture_of_other_formulas": [{"formula": "Ca10V6O25", "space_group": "P-6", "share_of_atoms": 0.526, "formation_energy_eV_per_atom": -3.093, "structure_is_from": "the Materials Project"}, {"formula": "Sr3V2O8", "space_group": "R-3m", "share_of_atoms": 0.333, "formation_energy_eV_per_atom": -3.125, "structure_is_from": "the Materials Project"}, {"formula": "Ca2V2O7", "space_group": "P-1", "share_of_atoms": 0.141, "formation_energy_eV_per_atom": -3.016, "structure_is_from": "the Materials Project"}], "energy_above_that_mixture_meV_per_atom": -23}, "structure": {"cell": {"a": 5.518, "c": 19.304}, "sites": [["Sr", "3a", 0, 0, 0], ["Ca", "6c", 0, 0, 0.1988], ["V", "6c", 0, 0, 0.4084], ["O", "6c", 0, 0, 0.3213], ["O", "18f", 0.0032, 0.427, 0.2296]], "relaxed_in": "r²SCAN", "before_relaxation": {"source": "a calculated one, made by putting other elements into a structure from the Materials Project or the Crystallography Open Database and relaxing it with the learned potential PET-OMat", "space_group": "R-3", "cell": {"a": 5.616, "c": 19.493}, "sites": [["Sr", "3a", 0, 0, 0], ["Ca", "6c", 0, 0, 0.1986], ["V", "6c", 0, 0, 0.4085], ["O", "6c", 0, 0, 0.3208], ["O", "18f", 0.0023, 0.4218, 0.2298]]}}, "notes_on_the_results": {"notes": ["Through its 12 O, Sr shares faces with 2 Ca, and edges with 6 Sr, 6 Ca and 6 V. Through its 7 O, Ca shares a face with 1 Sr, edges with 3 Sr and 3 Ca, and corners with 7 V. Through its 4 O, V shares edges with 3 Sr, and corners with 7 Ca.", "Another structure of this formula, one from OQMD in space group R-3m, lies 23 meV per atom above the crystal.", "No moments survive from a start with parallel spins.", "The band gap is indirect, from a point near k = (0.29, −0.14, 1.2) to the zone-boundary point k = (0.5, 0, 0.5). The least direct gap lies at a point near k = (0.48, −0.14, 1). Here k is in the reciprocal axes of the conventional cell."]}, "run_times": {"relaxation_and_ground_state": ["r²SCAN single point, 2 runs (13 atoms): 9 s (4×4×4 k-mesh, spin-polarised) and 11 s (245 k-points) on 4 vCPUs (AMD EPYC).", "r²SCAN relaxation (13 atoms, 4×4×4 k-mesh, 6 steps): 11 s on 4 vCPUs (AMD EPYC).", "r²SCAN single point with band energies, 3 runs (13 atoms, 4×4×4 k-mesh): from 8 s (bands at 15 k-points) to 14 s (bands at 52 k-points) on 4 vCPUs (AMD EPYC), summing to 35 s.", "Together these used 4.4 vCPU-minutes."]}}